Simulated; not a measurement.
{"step": "Rh(CH2CHCH2)3* + H* → Rh(CH2CHCH2)2* + CH3CHCH2*", "face": "Rh(100)", "about": "Part of a network of reactions for the thermal atomic layer deposition of Rh on itself. The slab was cut from the crystal at rev-vdW-DF2's lattice (a = 3.811 Å), and is 7.6 Å thick, with its lowest 60% of atoms held. In rev-vdW-DF2 its surface energy is 14% above that of the lowest face that was tried, (111). In rev-vdW-DF2's tests of this slab with Cl, CO and an adatom, a finer k-mesh than the energies' moved an energy of adsorption by up to 0.01 eV (0.6%), a wider cell (where the site was the same) by 0.007 eV (0.4%), and more held layers by 0.02 eV (1.1%), where the percentages are of those energies' mean size.", "method": "Plane-wave PAW DFT in our DFT code. rev-vdW-DF2 made the structures and vibrations, from starts that learned potentials proposed, and r²SCAN+rVV10, optB88-vdW and RPBE are single points on those structures. optB88-vdW is close kin to rev-vdW-DF2, so their agreement shows little, and RPBE has no dispersion, so it binds large fragments too weakly. A star marks what is adsorbed. Each fragment is alone in its cell on a clean face, where a film that grows is crowded and rough. Energies are electronic, with no zero-point energy unless they say so. The slab is Rh125, with its lowest 75 atoms held, in a cell of 1.82 nm² by 25 Å, with a dipole correction. Its k-mesh is 2×2 shifted for structures and 3×3 shifted for energies, which are extrapolated from a Gaussian smearing of 0.2 eV. Each energy had a search for lower electronic states. rev-vdW-DF2's also tested for a magnet, and the other methods have spin only where it found one. Wavenumbers are with the slab held still, so by the reduced mass the stretch of a bond to one of its atoms is too low, by up to about half where that atom is much the lighter. Reactants and products are each at their lowest found, and apart, from runs that aren't among those timed here. For a metal complex that any cycle doses, a whole silane, H2, O2, O3 and N2O, that is only among the forms in which it lands from the gas. Atoms count as bonded within 1.22 times the sum of their covalent radii plus 0.1 Å, and hollows of different stacking aren't told apart.", "search": "The learned potential PET-MAD began 64 scans, and refined the lowest. Another learned potential climbed from 32 copies of the lowest tops. A second search began from a low pose of Rh(CH2CHCH2)3* that DFT had relaxed. DFT tried 3 of the lowest paths, and a lower one may exist. Moves between sites and conformers are taken to be faster than the step. One calculator jumped between all these structures, which is the likely cause of any warning on its trajectory's energy.", "known_errors": ["Against 15 barriers of small molecules on Ru, Rh, Ir and NiAl, derived from measurements (three are those of functionals that match molecular beams, one of them RPBE), the mean absolute error was 0.41 eV (46% of the mean size) in rev-vdW-DF2, 0.50 (55%) in r²SCAN+rVV10, 0.35 (39%) in optB88-vdW and 0.16 (18%) in RPBE. On average rev-vdW-DF2 put the 7 from the gas 0.56 eV (77%) too low, the 5 splittings on the surface 0.29 eV (31%) too low and the 3 recombinations 0.28 eV (22%) too high. In rev-vdW-DF2, 29 differences between them of over 0.2 eV (0.87 on average) were 58% off, and 86% had the right sign. So rev-vdW-DF2 missed our pass mark (0.2 eV and 25%, with differences under 50% off and 85% right in sign). RPBE met it. Trends between faces are barely tested. No measured case had a halogen, a precursor or a large ligand, or was on Mo or a silicide.", "In all 26 whole reactions that were checked against tabulated enthalpies (of metal halides, carbonyls and RuO₄), all four methods put the way from the gaseous precursor to the film too far uphill, by a mean 1.6 to 1.9 eV a molecule (47% to 57% of the mean size). Their spread doesn't show this error, and how it's shared among the steps is unknown.", "A random 162 steps were searched again on PET-MAD alone, about three times as hard and from another seed. In rev-vdW-DF2 its top was over 0.1 eV lower (about 14% of a typical barrier) in 24, and that much higher in 11. Only 10 of the lower ones were converged saddles that lead to the products, and those were at most 0.5 eV lower.", "As a test of the program alone, VASP made r²SCAN+rVV10 single points on the same structures for 1099 steps of smaller fragments without spin. Its barriers differed from our DFT code's by a mean 0.004 eV (0.6% of their mean size), and by at most 0.03."], "outcome": "The top is a saddle that was converged on DFT's forces, with a negative curvature along its mode. DFT relaxations from its two sides gave the structures before and after it. Those could stop at 0.05 eV/Å, so either may be a shelf and no true minimum. It's the highest point of a path of several stages, not all of which DFT followed. The saddle's mode hardly changes the reacting Rh–C or C–H distance, so it's mainly another motion, such as a turn, a slide or an approach to the slab.", "top_above_the_reactants_eV": {"rev-vdW-DF2": 1.1, "r²SCAN+rVV10": 1.15, "optB88-vdW": 1.15, "RPBE": 1.08, "range": "0.07 eV, 6% of their mean size (0.05 eV without RPBE)"}, "reaction_energy_eV": {"rev-vdW-DF2": -0.32, "r²SCAN+rVV10": -0.33, "optB88-vdW": -0.35, "RPBE": -0.59, "range": "0.27 eV, 68% of their mean size (0.03 eV without RPBE)", "signs": "agree"}, "rates": {"about": "By transition-state theory, at kT/h over the highest in free energy of the top and the two sides, with no tunnelling, diffusion or count of equivalent paths. Where two fragments meet, a constant is per site, and is to be multiplied by both coverages. The adsorbate's atoms vibrate harmonically on a rigid slab, with imaginary modes and those under 50 cm⁻¹ raised to that, which understates the entropy of what is loosely bound.", "°C": [200, 300, 400], "forward": {"rev-vdW-DF2_zero_point_change_to_the_top_eV": 0.03, "rev-vdW-DF2_prefactor_over_the_top_at_300_°C_per_s": "5.0e+12", "log10_rate_constant_per_s": {"rev-vdW-DF2": [0.6, 2.7, 4.2], "r²SCAN+rVV10": [0.1, 2.3, 3.9], "optB88-vdW": [0.1, 2.3, 3.9], "RPBE": [0.9, 2.9, 4.4], "range": [0.8, 0.6, 0.5], "range_without_RPBE": [0.5, 0.4, 0.3]}}, "backward": {"rev-vdW-DF2_zero_point_change_to_the_top_eV": -0.08, "rev-vdW-DF2_prefactor_over_the_top_at_300_°C_per_s": "1.2e+12", "log10_rate_constant_per_s": {"rev-vdW-DF2": [-2.2, 0.3, 2.1], "r²SCAN+rVV10": [-2.9, -0.2, 1.6], "optB88-vdW": [-3.0, -0.4, 1.5], "RPBE": [-4.9, -1.9, 0.2], "range": [2.7, 2.2, 1.9], "range_without_RPBE": [0.8, 0.7, 0.6]}}}, "in_rev-vdW-DF2": {"apart": {"Rh(CH2CHCH2)3*": "Rh to 4 Rh; C to 2 Rh; H to 1 Rh; C to 1 Rh (×5)", "H*": "H to 2 Rh", "Rh(CH2CHCH2)2*": "Rh to 4 Rh; C to 2 Rh (×2); H to 1 Rh; C to 1 Rh (×2)", "CH3CHCH2*": "C to 1 Rh (×2)"}, "along_the_path": {"before": {"eV_against_the_top_on_the_structures_mesh": -0.11, "parting_Rh1–C2_Å": 2.14, "forming_C7–H26_Å": 1.29, "bonded": "Rh to 4 Rh; C to 1 Rh (×4); C to 2 Rh; H to 1 Rh (×2)"}, "top": {"eV_against_the_top_on_the_structures_mesh": 0.0, "parting_Rh1–C2_Å": 2.22, "forming_C7–H26_Å": 1.26, "bonded": "Rh to 4 Rh; C to 1 Rh (×4); C to 2 Rh (×2); H to 1 Rh (×3)"}, "after": {"eV_against_the_top_on_the_structures_mesh": -0.66, "parting_Rh1–C2_Å": 3.1, "forming_C7–H26_Å": 1.1, "bonded": "Rh to 4 Rh; C to 1 Rh (×4); H to 1 Rh (×3); C to 2 Rh"}}, "at_the_top": {"bonds_to_the_slab_Å": {"Rh1–Rh(s)": [2.59, 2.6, 2.62, 2.76], "C2–Rh(s)": [2.5], "C5–Rh(s)": [2.2], "C7–Rh(s)": [2.28], "C15–Rh(s)": [2.14, 2.35], "H17–Rh(s)": [1.89], "C21–Rh(s)": [2.2], "C23–Rh(s)": [2.1, 2.51], "H24–Rh(s)": [1.99], "H26–Rh(s)": [1.81]}, "own_bonds_Å": {"Rh1–C2": 2.22, "C2–C5": 1.47, "C5–C7": 1.49, "Rh1–C10": 2.16, "Rh1–C13": 2.23, "C10–C13": 1.41, "C13–C15": 1.47, "C15–H17": 1.16, "Rh1–C18": 2.16, "C18–C21": 1.47, "C21–C23": 1.48, "C23–H24": 1.14, "C7–H26": 1.26}, "bader_charge_e": -0.3, "bader_charges_e": {"Rh1": 0.27, "C2": -0.16, "C5": -0.09, "C7": -0.07, "C10": -0.1, "C13": -0.06, "C15": -0.18, "C18": -0.1, "C21": -0.07, "C23": -0.17}, "work_function_eV": {"clean": 5.37, "with_it": 4.38}, "d_band_centre_of_the_bonded_atoms_when_clean_eV": -1.69, "largest_move_of_a_slab_atom_Å": 0.18, "wavenumbers_cm-1": "131i 49 85 95 97 119 136 145 156 176 192 206 212 233 307 324 330 332 362 375 421 436 470 477 530 565 591 639 688 723 797 848 866 869 890 898 908 930 962 968 972 984 1001 1048 1104 1110 1121 1145 1154 1171 1204 1208 1282 1285 1309 1343 1364 1379 1385 1402 1419 1464 1521 2335 2485 2852 2906 2938 2944 2951 2971 2975 3001 3006 3016 3028 3049 3091", "structure_Å": "Rh1 0.00 0.00 1.88; C2 -2.11 0.45 2.39; H3 -2.58 -0.54 2.44; H4 -1.54 0.70 3.31; C5 -3.08 1.51 2.08; H6 -2.73 2.53 2.27; C7 -4.51 1.28 2.41; H8 -4.97 2.13 2.94; H9 -4.72 0.32 2.90; C10 0.77 -1.00 3.63; H11 0.12 -0.80 4.49; H12 1.82 -0.75 3.78; C13 0.43 -2.02 2.72; H14 -0.54 -2.52 2.80; C15 1.45 -2.66 1.88; H16 2.48 -2.48 2.23; H17 1.29 -3.80 1.91; C18 0.74 1.79 2.85; H19 -0.04 2.56 2.82; H20 0.95 1.45 3.87; C21 1.94 2.17 2.09; H22 2.84 1.56 2.32; C23 2.23 3.59 1.82; H24 3.34 3.81 1.92; H25 1.70 4.33 2.45; H26 -5.36 1.22 1.48; Rh(s) -1.44 1.30 0.12; Rh(s) -1.47 -1.41 0.02; Rh(s) 1.34 1.37 0.13; Rh(s) 1.28 -1.44 0.13; Rh(s) -4.14 1.34 0.16; Rh(s) 1.23 -4.12 0.06; Rh(s) 1.25 4.00 0.01; Rh(s) 3.95 4.02 0.04"}}, "notes": ["Whatever has over nine atoms other than H is in a wider cell than the rest. Each energy is taken against its own cell's clean slab."], "doubts": ["Some of these results are doubtful; see the notes after them."], "notes_on_the_results": {"doubts": ["Rh(CH2CHCH2)3* is 0.22 eV higher in rev-vdW-DF2 in the lowest pose found with no bond past the usual limit."]}, "run_times": ["a search for a fragment's poses with the learned potential PET-MAD (150 atoms): 2,967 s on 16 vCPUs (Intel Xeon).", "a search for a step's saddles with the learned potential PET-MAD, 3 runs (151 atoms): 6,739 to 9,446 s each on 16 vCPUs (AMD EPYC, Intel Xeon).", "rev-vdW-DF2 search for a saddle and its ends in our DFT code, with the learned potential PET-MAD choosing the steps, 4 runs (151 atoms): 2,094 to 18,058 s each on 16 vCPUs (AMD EPYC, Intel Xeon).", "rev-vdW-DF2 relaxation of a slab in our DFT code (125 atoms): 209 s on 16 vCPUs (Intel Xeon).", "a run of our DFT code that needed more memory, 2 runs (125 to 151 atoms): 293 to 912 s each on 16 vCPUs (AMD EPYC, Intel Xeon).", "rev-vdW-DF2 single point on a slab in our DFT code, with a search for lower electronic states, 2 runs (125 to 151 atoms): 388 to 1,073 s each on 32 vCPUs (AMD EPYC, Intel Xeon).", "r²SCAN+rVV10 single point on a slab in our DFT code, with a search for lower electronic states, 2 runs (125 to 151 atoms): 561 to 748 s each on 16 vCPUs (Intel Xeon).", "optB88-vdW single point on a slab in our DFT code, with a search for lower electronic states, 2 runs (125 to 151 atoms): 151 to 324 s each on 16 vCPUs (AMD EPYC, Intel Xeon).", "RPBE single point on a slab in our DFT code, with a search for lower electronic states, 2 runs (125 to 151 atoms): 180 to 285 s each on 16 vCPUs (AMD EPYC, Intel Xeon).", "rev-vdW-DF2 single point on a slab in our DFT code, with a search for lower electronic states (125 atoms): 210 s on 16 vCPUs (Intel Xeon).", "searches for saddles and their ends with a learned potential, and not DFT (151 atoms): 47 s on one shared H100.", "rev-vdW-DF2 relaxation of a held top in our DFT code, with the learned potential PET-MAD choosing the steps (151 atoms): 302 s on 16 vCPUs (AMD EPYC).", "rev-vdW-DF2 force constants of an adsorbate by finite differences in our DFT code, 5 runs (151 atoms): 1,071 to 1,849 s each on 16 vCPUs (AMD EPYC)."]}